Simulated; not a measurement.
{"formula": "YCu3Pt4O12", "space_group": "Im-3", "property": "Bader charges", "method": {"name": "r²SCAN+U (U = 3 eV on Cu), with Bader's analysis of the density", "program": "our DFT code", "known_error": "In our tests on over 100 crystals, our DFT code's and VASP's mean charges of an element differed by 0.01 e in the median, and by about 0.3 e at most, in perchlorates, where our DFT code's match a calculation with all the electrons."}, "notes": ["A Bader charge is not an oxidation state: in a salt it's usually smaller, and in an alloy it also counts how the atoms share the space.", "Our own script averages the atoms' charges, and gives any maximum of the density on a bond between two like atoms of a non-metal or metalloid to those atoms.", "Electrons between the atoms, as in an electride, count as an atom's unless the density has a maximum there.", "The values leave out spin–orbit coupling.", "The remaining notes are on the crystal's structure and ground state.", "r²SCAN+U can choose the wrong magnetic order, or give one to a crystal that really has none."], "caution": "The crystal's structure or ground state is in some doubt; see the notes after the results.", "structure": {"cell": {"a": 7.545}, "sites": [["Y", "2a", 0, 0, 0], ["Cu", "6b", 0, 0.5, 0.5], ["Pt", "8c", 0.25, 0.25, 0.25], ["O", "24g", 0, 0.1653, 0.2989]], "relaxed_in": "r²SCAN+U (U = 3 eV on Cu)", "starting_structure": "a calculated one from the Open Quantum Materials Database"}, "values": {"mean_charges_e": {"Y": 2.29, "Cu": 1.16, "Pt": 1.57, "O": -1.0}, "mean_basin_volumes_Å3": {"Y": 12.0, "Cu": 10.3, "Pt": 12.5, "O": 10.2}}, "ground_state": {"method": "r²SCAN+U", "program": "our DFT code", "energy_above_hull_meV_per_atom": 101, "magnetic_order": "ferromagnetic", "kind_of_order_is_decided_in_this_method": false}, "notes_on_the_results": {"notes": ["The remaining notes are on the crystal's structure and ground state.", "The magnetic order is undecided, since the lowest states are too close to rank with confidence.", "The ground state's Fermi level lies about 0.2 eV above a gap of about 1.0 eV, with 1 electron between them for every 20 atoms.", "The crystal comes out as a metal with its U, which suits insulators: a U favours moments, and an order of charges or orbitals that would open a gap can be missed."]}, "run_times": {"this_property": ["Our DFT code, r²SCAN+U single point with Bader charges (20 atoms, 8×8×8 k-mesh, spin-polarised): 35 s on 16 vCPUs (Intel Xeon)."]}}